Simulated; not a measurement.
{"formula": "KCe2CuS4", "space_group": "Cmcm", "property": "band gap", "method": {"name": "HSE06, without phonons or spin–orbit coupling", "program": "dft", "known_error": "We have no test on such magnets, and in our tests on 44 magnetic insulators of 3d metals HSE06 missed the measured gap by 0.7 eV on average."}, "notes": ["Whether the gap is direct is judged in the zone of the magnetic cell, which is twice as large as the crystal's primitive cell and folds its bands.", "The remaining notes are on the crystal's structure and ground state.", "r²SCAN leaves the 4f electron of trivalent Ce at the Fermi level, which can make an insulator a metal. A partly filled 4f shell has several states in r²SCAN, and a calculation can end in one that is up to 0.1 eV per atom above the lowest.", "r²SCAN can choose the wrong magnetic order, or give one to a crystal that really has none."], "caution": "The crystal's structure or ground state is in some doubt; see the notes after the results.", "structure": {"cell": {"a": 4.109, "b": 14.002, "c": 14.037}, "sites": [["K", "4c", 0, 0.1056, 0.25], ["Ce", "8f", 0, 0.3654, 0.0612], ["Cu", "4c", 0, 0.8357, 0.25], ["S", "4a", 0, 0, 0], ["S", "4c", 0, 0.4263, 0.25], ["S", "8f", 0, 0.2622, 0.6158]], "relaxed_in": "r²SCAN", "starting_structure": "a calculated one, made by putting other elements into a structure from the Materials Project or the Crystallography Open Database and relaxing it with the learned potential PET-OMat"}, "values": {"band_gap_eV": 2.05, "gap_type": "indirect", "least_direct_gap_eV": 2.1}, "ground_state": {"method": "r²SCAN", "program": "dft", "energy_above_hull_meV_per_atom": 0, "band_gap_eV": 0.33, "magnetic_order": "antiferromagnetic", "kind_of_order_is_decided_in_this_method": false}, "notes_on_the_results": {"notes": ["The remaining notes are on the crystal's structure and ground state.", "The magnetic order is undecided, since the lowest states are too close to rank with confidence.", "The gap depends on the order: in r²SCAN and on the same k-points, another state, with a net moment of 2.0 μB per formula unit, has a gap that is 0.12 eV narrower."]}, "run_times": {"this_property": ["HSE06 single point with band energies (32 atoms, 12 k-points, bands at 7 k-points, spin-polarised): 23 min on 32 vCPUs (Intel Xeon)."]}}